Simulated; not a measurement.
{"formula": "GdTiGe", "space_group": "P4/nmm", "property": "electric field gradients and quadrupole couplings", "method": {"name": "r²SCAN", "program": "dft", "known_error": "In our tests on 74 crystals, none a known magnet or with a U, 83 quadrupole couplings lay typically 10% from the measured ones, but small ones can be far off, and in four salts with nearly degenerate d orbitals Fe's Mössbauer splittings were mostly 1.6 to 3 times too large."}, "notes": ["The gradients are for atoms at rest. Vzz is the tensor's principal value of largest size. A coupling is the size of eQVzz/h, for the isotope's tabulated quadrupole moment Q (Stone, IAEA, INDC(NDS)-0833, 2021).", "Spin–orbit coupling is left out, which can move the gradients at and beside Gd. In our tests it moved some heavy elements' by next to nothing, and Bi's in Bi₂Se₃ by over half.", "The gradient at Gd is less sure than the known error says: in our tests on three metals, Gd's was 0.4 to 1.6 times the measured one.", "The remaining notes are on the crystal's structure and ground state.", "A real form can lie above another if it is made at high pressure or temperature. DFT can also misrank two forms, as r²SCAN puts rutile above anatase, and hcp Co above bcc.", "r²SCAN can give a metal moments that are too large, or that the real one lacks, and can choose the wrong order."], "caution": "Some of these results are doubtful; see the notes after them.", "values": {"sites": {"Gd": {"Vzz_1e21_V_per_m2": -5.1, "asymmetry": 0.0, "isotope": "155Gd", "quadrupole_coupling_size_MHz": 157, "highest_NQR_line_MHz": 78.4}, "Ti": {"Vzz_1e21_V_per_m2": -0.62, "asymmetry": 0.12, "Vzz_axis": "along c", "isotope": "49Ti", "quadrupole_coupling_size_MHz": 3.7, "highest_NQR_line_MHz": 0.792}, "Ge": {"Vzz_1e21_V_per_m2": 2.01, "asymmetry": 0.0, "isotope": "73Ge", "quadrupole_coupling_size_MHz": 9.54, "highest_NQR_line_MHz": 1.59}}}, "structure": {"origin_choice": 2, "cell": {"a": 4.047, "c": 7.859}, "sites": [["Gd", "2c", 0.25, 0.25, 0.3524], ["Ti", "2a", 0.75, 0.25, 0], ["Ge", "2c", 0.25, 0.25, 0.7677]], "relaxed_in": "r²SCAN", "starting_structure": "a measured one from the Crystallography Open Database"}, "ground_state": {"method": "r²SCAN", "program": "dft", "energy_above_hull_meV_per_atom": 6, "magnetic_order": "antiferromagnetic"}, "notes_on_the_results": {"notes": ["At Gd and Ge, a coarser mesh of k-points may change the gradient by up to a quarter, or by 0.04 × 10²¹ V/m² where it is small.", "The gradients are those of the magnetic state, whose order, uneven filling of the orbitals or slight distortion can give a site a gradient or an asymmetry that the structure's symmetry forbids. Where it makes a site's atoms differ, the largest is given. Vzz runs from −5.10 to −3.33 at Gd and from +1.69 to +2.01 at Ge. An NQR line leaves out the hyperfine field of that order, which would split it.", "The remaining notes are on the crystal's structure and ground state.", "The crystal lies 6 meV per atom above another structure of this formula, a measured one (COD 1522160) in space group I4/mmm."]}, "run_times": {"this_property": ["r²SCAN single point with electric field gradients, 2 runs (12 atoms, spin-polarised): 27 s (324 k-points) and 53 s (726 k-points) on 16 vCPUs (AMD EPYC)."]}}